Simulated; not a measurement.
{"material": "amorphous Ta₆₅Al₃₅ oxide", "nominal_atomic_percent": {"Al": 11.11, "O": 68.25, "Ta": 20.63}, "how_its_cells_were_made": "The learned potential PET-MAD-S 1.6 cooled 6 melts of about 101 atoms (starting temperature 4200 to 4400 K) at 93 to 98 K/ps, with its pressure corrected to DFT's, to 45% of their starting temperature, and then to 300 K in a few ps. VASP, in r²SCAN+rVV10 without spin, then relaxed each glass's atoms and volume at 0 K. Springs kept the hot anions from pairing. So fast a quench leaves more disorder than a real glass has, and the composition may really crystallise or unmix.", "cell": "Number 1 of 6. One cell's values scatter about the glass's.", "atoms_in_the_cell": {"Al": 11, "O": 69, "Ta": 21}, "structure": {"method": "A learned potential's quench, last relaxed in r²SCAN+rVV10 by our DFT code.", "cubic_cell_side_angstrom": 11.072, "positions_angstrom": {"Al": [[4.54, 10.46, 2.71], [3.06, 8.47, 3.88], [5.88, 5.63, 10.89], [11.07, 9.59, 3.15], [2.2, 8.09, 8.96], [1.39, 5.07, 7.12], [3.33, 7.29, 6.53], [2.36, 5.04, 2.11], [5.35, 6.1, 2.88], [10.97, 4.61, 4.35], [8.69, 10.44, 5.13]], "O": [[8.12, 2.96, 4.18], [9.08, 10.46, 0.51], [1.23, 1.48, 2.4], [6.11, 5.02, 8.28], [0.09, 4.13, 0.15], [4.01, 9.23, 1.48], [7.7, 2.76, 7.11], [2.74, 3.31, 1.51], [10.59, 10.28, 8.97], [8.58, 5.16, 7.76], [5.73, 2.85, 3.93], [7.37, 0.53, 5.29], [9.31, 6.13, 1.41], [0.29, 1.58, 8.25], [6.95, 5.06, 2.52], [3.95, 0.94, 2.27], [5.03, 9.91, 9.74], [10.71, 8.17, 4.22], [4.44, 7.48, 3.51], [6.66, 9.41, 0.65], [7.62, 9.05, 5.28], [0.28, 1.44, 10.99], [3.71, 3.56, 8.1], [4.49, 4.61, 10.66], [2.18, 6.69, 1.38], [2.12, 9.91, 8.57], [9.31, 10.36, 3.43], [2.21, 3.81, 6.22], [6.21, 9.98, 3.1], [5.09, 2.16, 6.21], [4.33, 5.86, 6.61], [0.91, 9.27, 6.51], [9.26, 3.29, 9.61], [6.09, 2.64, 9.42], [8.87, 8.3, 9.84], [9.87, 6.03, 9.78], [4.09, 9.83, 4.3], [7.22, 7.48, 7.65], [3.06, 2.24, 4.4], [0.64, 4.35, 8.47], [1.05, 4.9, 3.15], [3.21, 8.24, 10.5], [7.49, 0.98, 2.17], [4.04, 4.87, 2.86], [2.3, 7.56, 5.15], [5.64, 2.93, 1.44], [5.68, 7.08, 9.83], [3.58, 1.07, 8.23], [0.02, 9.12, 1.32], [9.88, 10.94, 6.34], [10.03, 7.63, 7.1], [1.72, 6.84, 7.55], [3.82, 7.81, 8.19], [3.9, 1.32, 10.79], [0.59, 10.88, 4.21], [2.21, 10.67, 0.13], [2.15, 2.82, 10.14], [5.03, 8.18, 6.17], [6.63, 6.85, 4.08], [1.81, 9.05, 2.82], [7.45, 4.93, 10.5], [8.24, 8.26, 2.48], [0.34, 5.61, 5.79], [5.53, 6.77, 1.17], [10.98, 2.84, 4.65], [0.82, 8.21, 10.25], [9.44, 5.51, 4.11], [8.73, 3.4, 1.33], [1.77, 0.99, 6.25]], "Ta": [[3.27, 2.33, 6.62], [1.19, 1.56, 4.3], [4.22, 2.79, 2.74], [1.96, 1.53, 0.66], [0.36, 10.93, 7.34], [8.91, 6.89, 8.36], [5.18, 8.5, 0.07], [0.37, 7.61, 5.8], [3.45, 10.84, 9.58], [4.25, 3.01, 9.77], [8.31, 6.4, 2.99], [5.95, 8.61, 4.6], [7.34, 2.87, 2.41], [7.94, 10.16, 2.0], [10.2, 9.34, 10.51], [1.94, 8.47, 0.93], [5.48, 6.76, 7.84], [9.45, 4.8, 0.09], [0.23, 2.93, 9.58], [6.9, 2.25, 5.49], [7.53, 3.78, 8.71]]}}, "density": {"method": "The volume that VASP's r²SCAN+rVV10 gave after the learned potential's quench.", "known_error": "It was 4% from the measured density (root mean square) in 45 oxide glasses and dense films.", "g_per_cm3": 6.36}, "thermal_conductivity": {"method": "Calculated by the harmonic theory of Allen and Feldman, in r²SCAN+rVV10 without spin, by our plane-wave PAW DFT code. That relaxed the cell's atoms again at its volume, to 0.003 eV/Å, and found its force constants by perturbation theory, at 500 eV and Γ. They were interpolated to 4×4×4 wavevectors, with the long-ranged forces of the Born charges. A mode's diffusivity sums its couplings to the others by the heat flux, and we gave that sum's delta function a Gaussian's standard deviation of 1.2 meV, which is four spacings of the lower half of the modes. The modes have Bose–Einstein statistics, and the structure is frozen at every temperature. Anharmonicity, the long free paths of sound waves, any electrons' heat and a film's interfaces are left out.", "known_error": "It usually reads low, and it failed its check on films. For about 55 bulk oxide glasses at room temperature, it gave a median 0.8 of the measured value, and 0.65 to 1.1 for eight in ten. About a quarter of those were measured as diffusivities, which we multiplied by our own heat capacities. For 19 oxide and nitride films the median was 0.8 too, but that range was 0.5 to 1.6, and it predicted the changes between one laboratory's films no better than assuming none. In–Zn and In–Ga–Zn oxides read 0.45 to 0.75, and no oxide of Hf or Zr could be checked. Other temperatures are nearly unchecked, and the cold values can be much lower still, as Si₃N₄'s was at 100 K.", "at_300_k_w_per_m_k": 0.701, "along_x_y_and_z_at_300_k_w_per_m_k": [0.671, 0.693, 0.74], "by_temperature_w_per_m_k": {"100 K": 0.348, "150 K": 0.478, "200 K": 0.574, "250 K": 0.647, "300 K": 0.701, "400 K": 0.775, "500 K": 0.819, "600 K": 0.846}}, "dielectric_response": {"method": "Perturbation theory in r²SCAN+rVV10 by our DFT code, on a shifted 2×2×2 mesh, with the ions' part from the harmonic modes at Γ. One soft mode can dominate that part in a cell.", "known_error": "These weren't themselves checked against measurements. In 356 oxide cells both constants were a median 2% above those of a method in VASP, whose static constant erred by about 25% against measured oxides. That one was 1.6 to 1.8 times too high for five of nine films with much La or Zr, and only 0.4 to 0.6 of the four highest measured constants, those of Nb₂O₅, SrTa₂O₆, LaLuO₃ and a bismuth borate.", "electronic_dielectric_constant": 3.78, "static_dielectric_constant": 14.8, "mean_born_charges_e": {"Al": 3.1, "O": -2.28, "Ta": 5.86}}, "run_times": ["r²SCAN+rVV10 relaxation, perturbation theory with a field and Allen–Feldman sums in our DFT code (101 atoms): 582 s on 16 vCPUs (AMD EPYC)."]}